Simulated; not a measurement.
{"formula": "BaYNi10", "space_group": "Pmmm", "property": "relaxed structure and formation energy", "method": {"name": "r²SCAN", "program": "dft", "known_error": "On magnetic metals in our tests, it missed measured formation enthalpies by 0.08 eV per atom and volumes by 2% on average. Its competing phases and elements may have used any of our builds. Put on one zero, their energies agreed within 0.13 meV per atom in nine of ten, but about one magnetic run in fifty ended in another state."}, "notes": ["A learned potential took the relaxation's first steps, and DFT finished it. No distortion of lower symmetry was looked for, except any that an order of spins or orbitals brings, so the crystal may be unstable against one.", "The hull is built from a list of measured and predicted phases of these elements, in the same method. Most of those were relaxed by a learned potential and then loosely by DFT, which in a few left the potential's cell as it was.", "In our tests the cohesive energies of 22 transition metals missed by 0.4 eV per atom on average, and a compound carries its elements' errors in proportion.", "The states at the Fermi level are averaged over about 0.1 eV.", "A label such as Ni1 counts that element's sites, in the structure's order.", "Our list of phases has no other structure of this formula, so none was compared.", "r²SCAN can give a metal moments that are too large, or that the real one lacks, and can choose the wrong order."], "structure": {"cell": {"a": 3.901, "b": 4.978, "c": 8.68}, "sites": [["Ba", "1a", 0, 0, 0], ["Y", "1g", 0, 0.5, 0.5], ["Ni", "1d", 0.5, 0, 0.5], ["Ni", "1f", 0.5, 0.5, 0], ["Ni", "2q", 0, 0, 0.3423], ["Ni", "2r", 0, 0.5, 0.1793], ["Ni", "4v", 0.5, 0.2582, 0.2642]], "relaxed_in": "r²SCAN", "before_relaxation": {"source": "a guess, made by putting other elements into a structure that a learned potential had relaxed, and scaling its cell", "space_group": "Pmmm", "cell": {"a": 3.98, "b": 5.015, "c": 8.69}, "sites": [["Ba", "1a", 0, 0, 0], ["Y", "1g", 0, 0.5, 0.5], ["Ni", "1d", 0.5, 0, 0.5], ["Ni", "1f", 0.5, 0.5, 0], ["Ni", "2q", 0, 0, 0.3403], ["Ni", "2r", 0, 0.5, 0.1751], ["Ni", "4v", 0.5, 0.2546, 0.258]]}}, "values": {"formation_energy_eV_per_atom": -0.081, "energy_above_hull_meV_per_atom": 69, "cohesive_energy_eV_per_atom": 4.47, "band_gap_eV": 0.0, "states_at_fermi_level_per_eV_per_atom": 0.77, "unenhanced_sommerfeld_coefficient_mJ_per_K2_per_mol_of_atoms": 1.81, "density_g_per_cm3": 8.01, "volume_Å3_per_atom": 14.05, "magnetic_order": "ferromagnetic", "kind_of_order_is_decided_in_this_method": true, "net_moment_μB_per_formula_unit": 4.35, "dimensions_of_bonding": 3, "is_polar": false, "nearest_neighbours_Å": {"Ni–Ni": 2.38, "Y–Ni": 2.78, "Ba–Ni": 2.94}, "neighbours": {"Ba": "18 Ni at 2.94 to 3.27 Å", "Y": "18 Ni at 2.78 to 3.16 Å", "Ni1": "8 Ni (4 at 2.38 and 4 at 2.42 Å) and 4 Y at 3.16 Å [icosahedron]", "Ni2": "8 Ni (4 at 2.50 and 4 at 2.59 Å) and 4 Ba at 3.16 Å [distorted icosahedron]", "Ni3": "9 Ni (6 at 2.38 to 2.43 and 3 at 2.74 to 2.86 Å), 2 Y at 2.84 Å and 1 Ba at 2.97 Å", "Ni4": "8 Ni (4 at 2.41, 2 at 2.50 and 2 at 2.86 Å), 1 Y at 2.78 Å and 2 Ba at 2.94 Å", "Ni5": "8 Ni at 2.41 to 2.59 Å, 2 Y at 3.07 Å and 2 Ba at 3.27 Å [icosahedron]"}, "shortest_distances_of_other_pairs_Å": {"Ba–Ba": 3.9, "Y–Y": 3.9}, "lowest_mixture_of_other_formulas": [{"formula": "YNi5", "space_group": "P6/mmm", "share_of_atoms": 0.5, "formation_energy_eV_per_atom": -0.292, "structure_is_from": "the Materials Project"}, {"formula": "Ni", "share_of_atoms": 0.292}, {"formula": "Ba2Ni3", "space_group": "P-3m1", "share_of_atoms": 0.208, "formation_energy_eV_per_atom": -0.018, "structure_is_from": "OQMD"}], "energy_above_that_mixture_meV_per_atom": 69}, "notes_on_the_results": {"notes": ["The formation energy is relative to bcc Ba, hcp Y (ferromagnetic in r²SCAN, unlike the real metal; the moments lower that metal by about 40 meV per Y atom) and ferromagnetic fcc Ni."]}, "run_times": {"relaxation_and_ground_state": ["The learned potential PET-OMat, first guess at the structure, which DFT may not use (12 atoms): 10 s on 4 vCPUs (AMD EPYC).", "r²SCAN single point, 13 runs (12 atoms): from 8 s (180 k-points, light settings) to 30 s (504 k-points) on 4 vCPUs (AMD EPYC), summing to 4.0 min.", "r²SCAN single point (12 atoms, 504 k-points, spin-polarised): 19 s on 16 vCPUs (AMD EPYC).", "r²SCAN relaxation, 2 runs (12 atoms, 210 k-points, 5 steps): 11 s and 22 s (spin-polarised) on 16 vCPUs (AMD EPYC).", "r²SCAN single point with band energies (12 atoms, 504 k-points, bands at 244 k-points, spin-polarised): 36 s on 16 vCPUs (AMD EPYC).", "Together these used 40 vCPU-minutes."]}}